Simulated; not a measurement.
{"formula": "Au3Ga2Al", "space_group": "Pmmn", "property": "orbital make-up of the electronic states", "method": {"name": "r²SCAN, with Löwdin's projections of the states", "program": "our DFT code", "known_error": "In our tests on 61 crystals, our DFT code and VASP agreed within 0.05 eV on a centre and 1 point on a share nine times in ten, but another choice of orbitals often changes a share by 10 to 60% of itself, and typically moves a centre by 0.1 eV, or by 0.3 for an early metal's d and 0.7 for a metal's p."}, "notes": ["Our DFT code projects the states on free atoms' orbitals, made orthogonal by Löwdin's method, and our own script averages over energy, so counts and shares are approximate.", "A shell's centre is the mean energy of the middle 80% of its filled states, over all its element's atoms, and its marks are the means around their 10% and 90% points. Its count includes its share of the bonds, so a formally empty shell has one too.", "Energies are from the Fermi level, and states are counted down to −12 eV, or −17 for Ga 4s, Ga 4p and Al 3p. A shell may have gaps between its marks, so its centre is a mean and needn't be a level. Weight in a distant band can pull a mark far out, and the centre too.", "Densities of states are of both spins, and are converged to about 5%, except beside narrow peaks and in dips. Those at the Fermi level are averaged over about 0.1 eV, so beside a steep edge they take in its tail.", "The rest of the states lies in shells that aren't named, such as most elements' outer s, or in no orbital, as between the atoms. Most metals' empty p shells aren't projected on, so their neighbours' counts and shares take in part of that weight.", "These states are calculated without spin–orbit coupling, which would split Au 5d."], "values": {"filled_shells": {"Au 5d": {"electrons_per_atom": 9.6, "centre_eV": -5.57, "lower_mark_eV": -7.0, "upper_mark_eV": -4.1}, "Ga 4s": {"electrons_per_atom": 1.3, "centre_eV": -6.57, "lower_mark_eV": -10.1, "upper_mark_eV": -1.4}, "Ga 4p": {"electrons_per_atom": 2.2, "centre_eV": -4.47, "lower_mark_eV": -8.7, "upper_mark_eV": -1.0}, "Al 3p": {"electrons_per_atom": 2.1, "centre_eV": -4.75, "lower_mark_eV": -9.0, "upper_mark_eV": -1.0}}, "states_at_the_fermi_level_per_eV_per_atom": 0.28, "mean_states_per_eV_per_atom_in_ranges_from_the_fermi_level": {"−1.5 to 0 eV": 0.23, "−0.3 to 0 eV": 0.24, "0 to 0.3 eV": 0.31, "0 to 1.5 eV": 0.32}, "shares_at_the_fermi_level_percent": {"Ga 4p": 32, "Au 5d": 18, "Al 3p": 15, "Ga 4s": 13, "the rest": 23}, "states_at_the_fermi_level_per_eV_per_atom_of_its_element": {"Au 5d": 0.1, "Ga 4s": 0.11, "Ga 4p": 0.27, "Al 3p": 0.25}}, "structure": {"origin_choice": 2, "cell": {"a": 3.633, "b": 11.004, "c": 5.215}, "sites": [["Au", "2a", 0.25, 0.25, 0.1695], ["Au", "4e", 0.25, 0.5901, 0.175], ["Ga", "4e", 0.25, 0.5829, 0.6689], ["Al", "2a", 0.25, 0.25, 0.6579]], "relaxed_in": "r²SCAN", "starting_structure": "a calculated one from the Alexandria database"}, "ground_state": {"method": "r²SCAN", "program": "our DFT code", "energy_above_hull_meV_per_atom": 39, "magnetic_order": "none"}, "notes_on_the_results": {"notes": ["Within 1.5 eV of the Fermi level the density of states, per eV and atom and averaged over about 0.1 eV, is highest (0.42) at the upper end of that range. Within 1.5 eV of the Fermi level it is lowest (0.19) at −0.70 eV."]}, "run_times": {"this_property": ["Our DFT code, r²SCAN single point with density of states (12 atoms, 280 k-points, 1,404-point k-mesh for the density of states): 77 s on 16 vCPUs (Intel Xeon)."]}}